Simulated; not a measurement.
{"formula": "Ni2Zn3Ge", "space_group": "Fd-3m", "property": "phonon-limited electrical resistivity", "method": {"name": "Harmonic phonons and their coupling to the electrons by linear response in r²SCAN, without spin–orbit coupling, and then the Boltzmann equation, whose result our own script scales to the converged plasma energy", "program": "dft", "known_error": "In our tests it gave 0.35 to 1.6 times the measured resistivities of 37 compounds, and typically 0.85 times."}, "notes": ["The mesh of phonons stands for a supercell 15 Å wide. The electrons' smearing of 0.4 eV, with which the phonons were calculated, can hide a weak charge-density wave. For the sums over the Fermi surface, the phonons and their coupling were interpolated onto a much denser mesh.", "The wire is a square one along an edge of the cubic cell, whose walls scatter every electron diffusely. Wires in other directions may differ: in our two tests on cubic metals, they gave up to 7% more in NiAl, and about twice as much in ReO₃.", "In our tests on 20 superconductors, λ in r²SCAN was typically 1.5 times the value inferred from experiment."], "caution": "Some of these results are doubtful; see the notes after them.", "structure": {"origin_choice": 2, "cell": {"a": 10.756}, "sites": [["Ni", "32e", 0.2136, 0.2136, 0.2136], ["Zn", "48f", 0.441, 0.125, 0.125], ["Ge", "16c", 0, 0, 0]], "relaxed_in": "r²SCAN", "starting_structure": "a calculated one from the Materials Project"}, "values": {"resistivity_300K_microohm_cm": 17, "resistivity_rise_300K_percent_per_K": 0.36, "resistivity_77K_microohm_cm": 2.9, "resistivity_of_8nm_wire_along_best_of_three_axes_300K_microohm_cm": 31, "current_weighted_mean_free_path_300K_nm": 8.0, "drude_lifetime_300K_fs": 12, "electronic_thermal_conductivity_by_wiedemann_franz_300K_W_per_m_K": 43, "plasma_energy_eV": 4.8, "root_mean_square_fermi_speed_1e6_m_per_s": 0.62, "states_of_both_spins_at_fermi_level_per_eV_per_atom": 0.31, "electron_phonon_coupling_lambda": 0.33, "transport_electron_phonon_coupling": 0.34, "phonon_energy_below_which_half_of_the_transport_coupling_lies_meV": 15, "phonon_energy_below_which_half_of_the_resistivity_at_77K_lies_meV": 13}, "ground_state": {"method": "r²SCAN", "program": "dft", "energy_above_hull_meV_per_atom": 13, "magnetic_order": "none"}, "notes_on_the_results": {"notes": ["In μΩ cm, the resistivity is 1207 times the transport coupling, λ_tr, over the square of the plasma energy in eV, times 0.96 for how fully 300 K excites the phonons, and times 1.00 for the rest: the current favours the states that scatter least, and the bands change within kT of the Fermi level. The rise with temperature and the value at 77 K are by Ziman's formula, which at 77 K lay 10 to 80% above the full Boltzmann equation in our tests.", "The mean free path isn't scaled to the converged plasma energy, and its convergence with the mesh for the Fermi surface wasn't checked. With an eighth of the points on the mesh for the Fermi surface, the resistivity comes out 3% lower, and the wire's differs by 1%. The full mesh's density of states is within 3% of the converged one. The phonons' own mesh wasn't refined."]}, "run_times": {"this_property": ["r²SCAN single point, 2 runs (24 atoms): 10 s (3×3×3 k-mesh) and 27 s (7×7×7 k-mesh) on 4 vCPUs (AMD EPYC).", "r²SCAN relaxation (24 atoms, 5×5×5 k-mesh, 2 steps): 6 s on 16 vCPUs (AMD EPYC).", "r²SCAN DFPT electron–phonon coupling with its ground state, Boltzmann resistivity and Eliashberg equations (24 atoms, 4×4×4 k-mesh, 2×2×2 q-mesh, 12×12×12 fine k- and q-mesh): 29 min on 60 vCPUs (Intel Xeon).", "Together these used 29 vCPU-hours."]}}